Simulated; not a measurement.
{"formula": "Cr2SiO4", "space_group": "Fddd", "property": "the elastic constants, and the bulk, shear and Young's moduli", "method": {"name": "small strains, starting from the crystal as relaxed in MS2", "program": "VASP 6.6.1", "run_in": "MS2", "as_run": ["VASP strained the relaxed crystal, in MS2."], "by_quantity": ["bulk modulus: MS2, Hill's mean"], "in_general": "The cell is strained slightly along each independent direction, its atoms are relaxed, and the elastic constants are read from the stresses, in the ground state's own method and magnetic order. The moduli are Hill's means for a dense polycrystal at 0 K. They say how a perfect crystal gives at first, and nothing of when it yields or breaks. Our DFT code, VASP or ABINIT gives the forces and stresses, and our own scripts fit the constants to them. Outside our DFT code they also relax the atoms, and they correct VASP's stress for its cutoff."}, "notes": ["VASP strained the relaxed crystal, in MS2."], "caution": "Some of these results are doubtful; see the notes after them.", "values": {"bulk_modulus_in_GPa": 115, "shear_modulus_in_GPa": 68, "Young's_modulus_in_GPa": 171}, "structure": {"origin_choice": 2, "cell": {"a": 5.679, "b": 9.645, "c": 11.078}, "sites": [["Cr", "16f", 0.125, 0.4938, 0.125], ["Si", "8a", 0.125, 0.125, 0.125], ["O", "32h", 0.0449, 0.2697, 0.4508]], "relaxed_in": "MS2", "starting_structure": "a measured one from the Crystallography Open Database"}, "notes_on_the_results": {"notes": ["Elastic constants in GPa (atoms relaxed under strains of about 1%, x along a and y in the plane of a and b): C₁₁ = 318, C₁₂ = 48.6, C₁₃ = 150, C₂₂ = 91.0, C₂₃ = 55.4, C₃₃ = 393, C₄₄ = 43.3, C₅₅ = 95.0, C₆₆ = 58.2.", "A polycrystal, by Hill's mean: bulk modulus 115 GPa, shear modulus 68.3 GPa, Young's modulus 171 GPa, Poisson's ratio 0.25. The crystal is so anisotropic that the mean is only a rough guide, since Reuss's and Voigt's bounds put the bulk modulus between 84.3 and 146 GPa."]}, "run_times": {"this_calculation": ["The learned potential PET-OMat, finite-difference Hessian to precondition DFT's relaxation, 7 runs (14 atoms): 12 s each on 4 vCPUs (AMD EPYC), summing to 84 s.", "VASP, MS2 relaxation in a fixed cell for the elastic constants, 7 runs (14 atoms, 135 k-points, spin-polarised): from 16 min (3 steps) to 42 min (6 steps) on 16 vCPUs, summing to 3.7 h.", "Together these used 59 vCPU-hours."]}}